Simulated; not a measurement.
{"series": "Wet etching by H₂O₂, as an oxidant, with 3 further water molecules: GeH–GeH₃, with SiH₃ or GeH₃ on the centre", "what_changes": "the number of GeH₃ groups on the centre", "about": "These values are gathered from the members' own records, and the series may have further members that aren't given here. A pair of members is compared in the methods that have both. The methods disagree on it if two put it in opposite orders, each by more than any stated margin, and it's otherwise too close to tell if one is within that margin. Signs are counted likewise. A percentage is null where the mean size is within the margin. Agreement between methods doesn't show that they're right.", "quantities": [{"quantity": "the free-energy barrier at 25 °C, in kJ/mol, as the largest rise from the separate reactants, their complex or an intermediate", "methods_and_checks": ["Each cluster is a free molecule, whose name gives the bond that breaks after a dash, or as atoms 1 and 2 of its SMILES, and one step's rate isn't a film's etch rate. The functionals' values are def2-TZVPD single points by PySCF 2.15.1, in SMD water unless another continuum is named, on B3LYP-D4's structures, which a learned potential proposed, and with B3LYP-D4's vibrations. Any CCSD(T) is Psi4 1.11's DLPNO, with MP2's correction to the basis limit and ωB97M-V's solvation. The separate reactants are the cluster alone, and the etchant with its waters, each at 1 mol/L but for water, which is pure. Every method's barrier is along the path whose top is the lowest found by ωB97M-V, though it may start from a minimum beside that path, and every method's highest free energy is on that same path, which needn't be the lowest by the other methods. These calculations missed their check against measurements. ωB97M-V's barriers are 13 kJ/mol (17%) off on average for molecules in water, and order 49 of 53 clearly different pairs rightly, but its differences are about as far off as the measured ones are large. Against films' etch rates it's 27 kJ/mol (30%) off for Si, Ge and their compounds, and 44 (54%) too low for metals' oxides. It orders only 24 of 35 clear pairs of films rightly, and wrongly makes nitride faster than silica in dilute HF, and Ge slower than Si in H₂O₂.", "In our oxidations by peroxides, ωB97M-V is on average 14 kJ/mol (about 12% of the barrier) above CCSD(T) at 100 highest saddles whose O–O is over 1.7 Å, by up to 49, but on average level with it at 292 shorter ones. So a barrier with a long O–O is probably too high, and its choice between two mechanisms with unlike O–O lengths is unreliable.", "The products' complex is the lowest oxidised form that was found, which may lie further steps beyond the last saddle."], "members": [{"member": "GeH(SiH₃)₂–GeH₃", "note": "Oxidation in one step. Its record lists a doubt.", "ωB97M-V": 184.5, "PBE0-D3(BJ)": 159.3, "r²SCAN-D4": 115.7, "LC-ωPBE-D3(BJ)": 216.2, "ωB97M-V in C-PCM": 182.1}, {"member": "GeH(GeH₃)(SiH₃)–GeH₃", "note": "Oxidation in one step. Its record lists a doubt.", "ωB97M-V": 172.8, "PBE0-D3(BJ)": 165.2, "LC-ωPBE-D3(BJ)": 197.5, "ωB97M-V in C-PCM": 175.6}, {"member": "GeH(GeH₃)₂–GeH₃", "note": "Oxidation in one step. Its record lists a doubt.", "ωB97M-V": 175.2, "LC-ωPBE-D3(BJ)": 200.0, "ωB97M-V in C-PCM": 177.6}]}, {"quantity": "the path's highest free energy above the separate reactants at 25 °C, in kJ/mol", "methods_and_checks": ["Each cluster is a free molecule, whose name gives the bond that breaks after a dash, or as atoms 1 and 2 of its SMILES, and one step's rate isn't a film's etch rate. The functionals' values are def2-TZVPD single points by PySCF 2.15.1, in SMD water unless another continuum is named, on B3LYP-D4's structures, which a learned potential proposed, and with B3LYP-D4's vibrations. Any CCSD(T) is Psi4 1.11's DLPNO, with MP2's correction to the basis limit and ωB97M-V's solvation. The separate reactants are the cluster alone, and the etchant with its waters, each at 1 mol/L but for water, which is pure. Every method's barrier is along the path whose top is the lowest found by ωB97M-V, though it may start from a minimum beside that path, and every method's highest free energy is on that same path, which needn't be the lowest by the other methods. These calculations missed their check against measurements. ωB97M-V's barriers are 13 kJ/mol (17%) off on average for molecules in water, and order 49 of 53 clearly different pairs rightly, but its differences are about as far off as the measured ones are large. Against films' etch rates it's 27 kJ/mol (30%) off for Si, Ge and their compounds, and 44 (54%) too low for metals' oxides. It orders only 24 of 35 clear pairs of films rightly, and wrongly makes nitride faster than silica in dilute HF, and Ge slower than Si in H₂O₂.", "In our oxidations by peroxides, ωB97M-V is on average 14 kJ/mol (about 12% of the barrier) above CCSD(T) at 100 highest saddles whose O–O is over 1.7 Å, by up to 49, but on average level with it at 292 shorter ones. So a barrier with a long O–O is probably too high, and its choice between two mechanisms with unlike O–O lengths is unreliable.", "The products' complex is the lowest oxidised form that was found, which may lie further steps beyond the last saddle."], "members": [{"member": "GeH(SiH₃)₂–GeH₃", "ωB97M-V": 184.5, "PBE0-D3(BJ)": 159.3, "r²SCAN-D4": 115.7, "LC-ωPBE-D3(BJ)": 216.2, "ωB97M-V in C-PCM": 182.1}, {"member": "GeH(GeH₃)(SiH₃)–GeH₃", "ωB97M-V": 172.8, "PBE0-D3(BJ)": 165.2, "LC-ωPBE-D3(BJ)": 197.5, "ωB97M-V in C-PCM": 175.6}, {"member": "GeH(GeH₃)₂–GeH₃", "ωB97M-V": 175.2, "LC-ωPBE-D3(BJ)": 200.0, "ωB97M-V in C-PCM": 177.6}]}, {"quantity": "the free energy of the whole reaction with the neutral reagent, between separate molecules with no explicit water at 25 °C, in kJ/mol", "methods_and_checks": ["Each cluster is a free molecule, whose name gives the bond that breaks after a dash, or as atoms 1 and 2 of its SMILES, and one step's rate isn't a film's etch rate. The functionals' values are def2-TZVPD single points by PySCF 2.15.1, in SMD water unless another continuum is named, on B3LYP-D4's structures, which a learned potential proposed, and with B3LYP-D4's vibrations. Any CCSD(T) is Psi4 1.11's DLPNO, with MP2's correction to the basis limit and ωB97M-V's solvation. The separate reactants are the cluster alone, and the etchant with its waters, each at 1 mol/L but for water, which is pure.", "Against eight measured equilibria, ωB97M-V's net reactions are 28 kJ/mol (109%) too favourable for the four in which HF replaces a borate's OH, and 6 (47%) off on average for the rest."], "members": [{"member": "GeH(SiH₃)₂–GeH₃", "ωB97M-V": -329.8, "PBE0-D3(BJ)": -313.9, "r²SCAN-D4": -323.1, "LC-ωPBE-D3(BJ)": -327.6, "CCSD(T)": -334.6, "ωB97M-V in C-PCM": -324.7}, {"member": "GeH(GeH₃)(SiH₃)–GeH₃", "ωB97M-V": -332.7, "PBE0-D3(BJ)": -316.5, "r²SCAN-D4": -326.0, "LC-ωPBE-D3(BJ)": -330.4, "CCSD(T)": -337.8, "ωB97M-V in C-PCM": -326.5}, {"member": "GeH(GeH₃)₂–GeH₃", "ωB97M-V": -335.4, "PBE0-D3(BJ)": -319.1, "r²SCAN-D4": -328.9, "LC-ωPBE-D3(BJ)": -333.2, "CCSD(T)": -340.9, "ωB97M-V in C-PCM": -328.4}], "agreement": {"margin": 4.0, "all methods": {"on_each_member's_sign": {"agree": 3, "disagree": 0}, "on_each_pair's_order": {"agree": 0, "disagree": 0, "too_close_to_tell": 3}}, "PBE0-D3(BJ) against ωB97M-V": {"on_each_member's_sign": {"agree": 3, "disagree": 0}, "on_each_pair's_order": {"agree": 1, "disagree": 0, "too_close_to_tell": 2}, "mean_difference": 16.1, "mean_absolute_difference_as_percent_of_the_mean_size": 4.9, "mean_absolute_difference_in_changes_between_members_as_percent_of_their_mean_size": null}, "r²SCAN-D4 against ωB97M-V": {"on_each_member's_sign": {"agree": 3, "disagree": 0}, "on_each_pair's_order": {"agree": 1, "disagree": 0, "too_close_to_tell": 2}, "mean_difference": 6.63, "mean_absolute_difference_as_percent_of_the_mean_size": 2.0, "mean_absolute_difference_in_changes_between_members_as_percent_of_their_mean_size": null}, "LC-ωPBE-D3(BJ) against ωB97M-V": {"on_each_member's_sign": {"agree": 3, "disagree": 0}, "on_each_pair's_order": {"agree": 1, "disagree": 0, "too_close_to_tell": 2}, "mean_difference": 2.23, "mean_absolute_difference_as_percent_of_the_mean_size": 0.7, "mean_absolute_difference_in_changes_between_members_as_percent_of_their_mean_size": null}, "CCSD(T) against ωB97M-V": {"on_each_member's_sign": {"agree": 3, "disagree": 0}, "on_each_pair's_order": {"agree": 1, "disagree": 0, "too_close_to_tell": 2}, "mean_difference": -5.13, "mean_absolute_difference_as_percent_of_the_mean_size": 1.5, "mean_absolute_difference_in_changes_between_members_as_percent_of_their_mean_size": null}, "ωB97M-V in C-PCM against ωB97M-V": {"on_each_member's_sign": {"agree": 3, "disagree": 0}, "on_each_pair's_order": {"agree": 0, "disagree": 0, "too_close_to_tell": 3}, "mean_difference": 6.1, "mean_absolute_difference_as_percent_of_the_mean_size": 1.8, "mean_absolute_difference_in_changes_between_members_as_percent_of_their_mean_size": null}}}]}